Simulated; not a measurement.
{"formula": "Rb5LiO2Se", "space_group": "P4/mmm", "property": "orbital make-up of the electronic states", "method": {"name": "r²SCAN+rVV10, with Löwdin's projections of the states", "program": "our DFT code", "known_error": "In our tests on 61 crystals, our DFT code and VASP agreed within 0.05 eV on a centre and 1 point on a share nine times in ten, but another choice of orbitals often changes a share by 10 to 60% of itself, and typically moves a centre by 0.1 eV, or by 0.3 for an early metal's d and 0.7 for a metal's p."}, "notes": ["Our DFT code projects the states on free atoms' orbitals, made orthogonal by Löwdin's method, and our own script averages over energy, so counts and shares are approximate.", "A shell's centre is the mean energy of the middle 80% of its filled states, over all its element's atoms, and its marks are the means around their 10% and 90% points. Its count includes its share of the bonds, so a formally empty shell has one too.", "What a shell has below the lowest energy that is counted, as in the 2s bands of N, O and F, is left out, so its count can be short.", "Energies are from the valence-band top, and states are counted down to −12 eV, or −17 for Rb 4p. A shell may have gaps between its marks, so its centre is a mean and needn't be a level. Weight in a distant band can pull a mark far out, and the centre too.", "The shares of the highest filled and the lowest empty state are means over any states that are degenerate with them. Those within 0.3 eV can differ, since a flatter band nearby can outweigh that state.", "These states are calculated without spin–orbit coupling, which would split Rb 4p and Se 4p."], "caution": "Some of these results are doubtful; see the notes after them.", "structure": {"cell": {"a": 5.435, "c": 9.293}, "sites": [["Rb", "1a", 0, 0, 0], ["Rb", "4i", 0, 0.5, 0.2508], ["Li", "1b", 0, 0, 0.5], ["O", "2g", 0, 0, 0.3101], ["Se", "1c", 0.5, 0.5, 0]], "relaxed_in": "r²SCAN+rVV10", "starting_structure": "a calculated one from the Alexandria database"}, "values": {"filled_shells": {"Rb 4p": {"electrons_per_atom": 6.0, "centre_eV": -11.09, "lower_mark_eV": -11.7, "upper_mark_eV": -10.6}, "O 2p": {"electrons_per_atom": 5.4, "centre_eV": -0.6, "lower_mark_eV": -1.0, "upper_mark_eV": -0.2}, "Se 4p": {"electrons_per_atom": 5.4, "centre_eV": -1.05, "lower_mark_eV": -1.3, "upper_mark_eV": -0.8}}, "shares_within_0.3_eV_of_the_valence_band_top_percent": {"O 2p": 93, "Se 4p": 1, "the rest": 6}, "shares_within_0.3_eV_of_the_conduction_band_bottom_percent": {"O 2p": 7, "Se 4p": 2, "the rest": 90}, "shares_of_the_highest_filled_state_percent": {"O 2p": 94, "Se 4p": 1, "the rest": 5}, "shares_of_the_lowest_empty_state_percent": {"O 2p": 5, "the rest": 95}}, "ground_state": {"method": "r²SCAN+rVV10", "program": "our DFT code", "energy_above_hull_meV_per_atom": 34, "magnetic_order": "none"}, "notes_on_the_results": {"notes": ["The highest energy at which Rb 4p holds most of the states is −10.52 eV, and the next band begins 9.15 eV above that.", "The rest of the states lies in shells that aren't named, such as most elements' outer s, or in no orbital, as between the atoms. At the conduction-band bottom it is so large that the named shells are a poor description. Most metals' empty p shells aren't projected on, so their neighbours' counts and shares take in part of that weight.", "The remaining notes are on the crystal's structure and ground state.", "At its size, the gap in r²SCAN+rVV10 is typically 20 to 40% too narrow, by our tests, and can be under half the real one."]}, "run_times": {"this_property": ["Our DFT code, r²SCAN+rVV10 single point with density of states (9 atoms, 75 k-points, 600-point k-mesh for the density of states): 7 s on 16 vCPUs (AMD EPYC)."]}}